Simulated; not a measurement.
{"formula": "La5PdAu2", "space_group": "Pbam", "property": "orbital make-up of the electronic states", "method": {"name": "r²SCAN, with Löwdin's projections of the states", "program": "our DFT code", "known_error": "In our tests on 61 crystals, our DFT code and VASP agreed within 0.05 eV on a centre and 1 point on a share nine times in ten, but another choice of orbitals often changes a share by 10 to 60% of itself, and typically moves a centre by 0.1 eV, or by 0.3 for an early metal's d and 0.7 for a metal's p."}, "notes": ["Our DFT code projects the states on free atoms' orbitals, made orthogonal by Löwdin's method, and our own script averages over energy, so counts and shares are approximate.", "A shell's centre is the mean energy of the middle 80% of its filled states, over all its element's atoms, and its marks are the means around their 10% and 90% points. Its count includes its share of the bonds, so a formally empty shell has one too.", "Energies are from the Fermi level, and states are counted down to −12 eV, or −17 for La 5d. A shell may have gaps between its marks, so its centre is a mean and needn't be a level. Weight in a distant band can pull a mark far out, and the centre too.", "Densities of states are of both spins, and are converged to about 5%, except beside narrow peaks and in dips. Those at the Fermi level are averaged over about 0.1 eV, so beside a steep edge they take in its tail.", "The rest of the states lies in shells that aren't named, such as most elements' outer s, or in no orbital, as between the atoms. Most metals' empty p shells aren't projected on, so their neighbours' counts and shares take in part of that weight.", "The d shell of La is wide enough to take in part of the neighbours' states, so its weight in the filled states and at the Fermi level can be too high.", "The f shell of La is empty in the free atom, so its count is mixed in from other states, and its weight in the filled states and at the Fermi level depends much on the projection.", "These states are calculated without spin–orbit coupling, which would split Au 5d."], "values": {"filled_shells": {"La 5d": {"electrons_per_atom": 2.2, "centre_eV": -1.6, "lower_mark_eV": -4.7, "upper_mark_eV": -0.2}, "La 4f": {"electrons_per_atom": 0.1, "centre_eV": -1.7, "lower_mark_eV": -4.7, "upper_mark_eV": -0.1}, "Pd 4d": {"electrons_per_atom": 9.1, "centre_eV": -4.03, "lower_mark_eV": -4.3, "upper_mark_eV": -3.9}, "Au 5d": {"electrons_per_atom": 9.5, "centre_eV": -4.93, "lower_mark_eV": -5.2, "upper_mark_eV": -4.6}}, "states_at_the_fermi_level_per_eV_per_atom": 1.07, "mean_states_per_eV_per_atom_in_ranges_from_the_fermi_level": {"−1.5 to 0 eV": 0.81, "−0.3 to 0 eV": 1.09, "0 to 0.3 eV": 1.06, "0 to 1.5 eV": 1.44}, "shares_at_the_fermi_level_percent": {"La 5d": 71, "La 4f": 8, "Au 5d": 2, "Pd 4d": 1, "the rest": 18}, "states_at_the_fermi_level_per_eV_per_atom_of_its_element": {"La 5d": 1.22, "La 4f": 0.14, "Pd 4d": 0.11, "Au 5d": 0.067}}, "structure": {"cell": {"a": 9.357, "b": 12.495, "c": 4.144}, "sites": [["La", "2a", 0, 0, 0], ["La", "4g", 0.1501, 0.2894, 0], ["La", "4h", 0.1859, 0.5805, 0.5], ["Pd", "2c", 0, 0.5, 0], ["Au", "4h", 0.0714, 0.821, 0.5]], "relaxed_in": "r²SCAN", "starting_structure": "a calculated one from the Alexandria database"}, "ground_state": {"method": "r²SCAN", "program": "our DFT code", "energy_above_hull_meV_per_atom": 52, "magnetic_order": "none"}, "notes_on_the_results": {"notes": ["Within 1.5 eV of the Fermi level the density of states, per eV and atom and averaged over about 0.1 eV, is highest (1.97) at the upper end of that range. Within 1.5 eV of the Fermi level it is lowest (0.49) at −1.05 eV."]}, "run_times": {"this_property": ["Our DFT code, r²SCAN single point with density of states (16 atoms, 108 k-points, 672-point k-mesh for the density of states): 1.7 min on 16 vCPUs (Intel Xeon)."]}}